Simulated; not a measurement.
{"fragment": "CH2C(C)CHO", "formula": "C4H3O", "face": "Ru(10-15)", "about": "Part of a network of reactions for the thermal atomic layer deposition of Ru on itself. The slab was cut from the crystal at rev-vdW-DF2's lattice (a = 2.711, c = 4.276 Å), and is 7.2 Å thick, with its lowest 50% of atoms held. It has narrow (0001) terraces, between steps of both close-packed sorts. In rev-vdW-DF2's tests of this slab with Cl, CO and an adatom, a finer k-mesh than the energies' moved an energy of adsorption by up to 0.01 eV (0.6%), a wider cell (where the site was the same) by 0.01 eV (0.6%), and more held layers by 0.13 eV (7.0%), where the percentages are of those energies' mean size.", "method": "Plane-wave PAW DFT. rev-vdW-DF2 made the structures and vibrations, from starts that learned potentials proposed, and r²SCAN+rVV10, optB88-vdW and RPBE are single points on those structures. optB88-vdW is close kin to rev-vdW-DF2, so their agreement shows little, and RPBE has no dispersion, so it binds large fragments too weakly. A star marks what is adsorbed. Each fragment is alone in its cell on a clean face, where a film that grows is crowded and rough. Energies are electronic, with no zero-point energy unless they say so. The slab is Ru80, with its lowest 40 atoms held, in a cell of 1.35 nm² by 22.5 Å, with a dipole correction. Its k-mesh is 2×2 shifted for structures and 3×3 for energies, which are extrapolated from a Gaussian smearing of 0.2 eV. Each energy had a search for lower electronic states. rev-vdW-DF2's also tested for a magnet, and the other methods have spin only where it found one. Free molecules and solids were relaxed in rev-vdW-DF2 too, in cells and meshes of their own, and each method has one cutoff for them and the slab. Atoms count as bonded within 1.22 times the sum of their covalent radii plus 0.1 Å, and hollows of different stacking aren't told apart. Wavenumbers are with the slab held still, so by the reduced mass the stretch of a bond to one of its atoms is too low, by up to about half where that atom is much the lighter.", "search": "The learned potential PET-MAD relaxed 112 starts, which were made by docking it at random sites. It then tried 96 changes to the lowest. Another learned potential relaxed 144 more starts. DFT relaxed 5 of the proposed structures.", "known_errors": ["Against 9 binding energies of H, O and small molecules on Ru, Rh and Ir, derived from measurements, the mean absolute error was 0.33 eV (29% of the mean size) in rev-vdW-DF2, 0.49 (43%) in r²SCAN+rVV10, 0.33 (29%) in optB88-vdW and 0.29 (25%) in RPBE. In rev-vdW-DF2, all of them were too strong. RPBE's error is mostly that of NH₃ and two alkanes, which it binds too weakly or not at all. In rev-vdW-DF2, 7 differences between them of over 0.2 eV (0.61 on average) were 25% off, and 100% had the right sign. So rev-vdW-DF2 missed our pass mark (0.2 eV and 25%, with differences under 50% off and 85% right in sign). Trends between faces are barely tested. No measured case had a halogen, a precursor or a large ligand, or was on Mo or a compound.", "A random 75 early fragments were searched again, about three times as hard and from another seed. In rev-vdW-DF2 that found a state over 0.1 eV lower (3% of a mean formation energy) in 6 of them, by at most 0.8 eV. The larger ones among them had had about 50 to 65 starts on PET-MAD, where later ones have 112."], "first_starts_that_became_something_else_on_PET-MAD": {"cyclo[C(CHO)CCH2]*": 2, "cyclo[C(C)CH2OCH]*": 1, "CH2CCCO* + H*": 1}, "formation_energy_eV": {"reaction": "4 CH4(g) + H2O(g) → CH2C(C)CHO* + 7.5 H2(g)", "rev-vdW-DF2": 3.15, "r²SCAN+rVV10": 3.51, "optB88-vdW": 3.22, "RPBE": 4.91, "range": "1.76 eV, 48% of their mean size (0.36 eV without RPBE)", "signs": "agree"}, "in_rev-vdW-DF2": {"bonded": "C to 3 Ru; C to 2 Ru; C to 1 Ru (×2); O to 1 Ru", "bonds_to_the_slab_Å": {"C1–Ru(s)": [2.01, 2.04, 2.08], "C2–Ru(s)": [2.52, 2.53], "C3–Ru(s)": [2.13], "C6–Ru(s)": [2.09], "O8–Ru(s)": [2.12]}, "own_bonds_Å": {"C1–C2": 1.46, "C2–C3": 1.45, "C3–H4": 1.1, "C3–H5": 1.1, "C2–C6": 1.47, "C6–H7": 1.1, "C6–O8": 1.31}, "bader_charge_e": -1.0, "bader_charges_e": {"C1": -0.51, "C2": -0.07, "C3": -0.17, "H4": 0.05, "H5": 0.06, "C6": 0.58, "H7": 0.06, "O8": -1.01}, "work_function_eV": {"clean": 4.87, "with_it": 4.93}, "d_band_centre_of_the_bonded_atoms_when_clean_eV": -1.45, "largest_move_of_a_slab_atom_Å": 0.14, "wavenumbers_cm-1": "85 178 235 273 296 355 422 492 519 549 634 669 798 861 898 983 1194 1208 1247 1332 1376 2943 2978 3065", "poses_and_their_eV_above_it_on_the_structures_mesh": [["C to 3 Ru; C to 2 Ru; C to 1 Ru (×2); O to 1 Ru", 0.0], ["C to 3 Ru; C to 1 Ru (×3); O to 1 Ru", 0.09], ["C to 3 Ru; C to 1 Ru; C to 2 Ru; O to 1 Ru", 0.14], ["C to 4 Ru; C to 1 Ru (×2); O to 2 Ru", 0.32]], "structure_Å": "C1 0.00 0.00 -0.04; C2 0.93 0.09 1.09; C3 1.59 -1.08 1.63; H4 1.00 -2.00 1.63; H5 2.20 -0.90 2.53; C6 1.23 1.44 1.57; H7 0.40 2.16 1.69; O8 2.43 1.72 2.04; Ru(s) 0.22 1.46 -1.50; Ru(s) 0.53 -1.33 -1.49; Ru(s) -1.91 -0.18 -0.63; Ru(s) 2.48 1.70 -0.08; Ru(s) 2.83 -1.05 -0.10"}, "run_times": ["a search for a fragment's poses with the learned potential PET-MAD (88 atoms): 498 s on 16 vCPUs (AMD EPYC).", "relaxations with a learned potential, and not DFT (88 atoms): 21 s on one shared H100.", "rev-vdW-DF2 relaxation of a slab, 6 runs (80 to 88 atoms): 45 to 231 s each on 16 vCPUs (AMD EPYC, Intel Xeon).", "rev-vdW-DF2 single point on a slab, with a search for lower electronic states, 4 runs (80 to 88 atoms): 29 to 557 s each on 16 vCPUs (AMD EPYC).", "r²SCAN+rVV10 single point on a slab, with a search for lower electronic states, 2 runs (80 to 88 atoms): 156 to 255 s each on 16 vCPUs (AMD EPYC, Intel Xeon).", "optB88-vdW single point on a slab, with a search for lower electronic states, 2 runs (80 to 88 atoms): 54 to 55 s each on 16 vCPUs (AMD EPYC).", "RPBE single point on a slab, with a search for lower electronic states, 2 runs (80 to 88 atoms): 37 to 42 s each on 16 vCPUs (AMD EPYC).", "rev-vdW-DF2 force constants of an adsorbate by finite differences in the DFT code, 2 runs (88 atoms): 515 to 649 s each on 16 vCPUs (AMD EPYC, Intel Xeon)."]}